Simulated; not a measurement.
{"formula": "Ba3SrPd", "space_group": "Pm-3m", "property": "Bader charges", "method": {"name": "r²SCAN, with Bader's analysis of the density", "program": "our DFT code", "known_error": "In our tests on over 100 crystals, our DFT code's and VASP's mean charges of an element differed by 0.01 e in the median, and by about 0.3 e at most, in perchlorates, where our DFT code's match a calculation with all the electrons."}, "notes": ["A Bader charge is not an oxidation state: in a salt it's usually smaller, and in an alloy it also counts how the atoms share the space.", "Our own script averages the atoms' charges, and gives any maximum of the density on a bond between two like atoms of a non-metal or metalloid to those atoms.", "Electrons between the atoms, as in an electride, count as an atom's unless the density has a maximum there."], "caution": "The crystal's structure or ground state is in some doubt; see the notes after the results.", "structure": {"cell": {"a": 6.403}, "sites": [["Ba", "3c", 0, 0.5, 0.5], ["Sr", "1a", 0, 0, 0], ["Pd", "1b", 0.5, 0.5, 0.5]], "relaxed_in": "r²SCAN", "starting_structure": "a calculated one from the Open Quantum Materials Database"}, "values": {"mean_charges_e": {"Ba": 0.85, "Sr": -0.83, "Pd": -1.72}, "mean_basin_volumes_Å3": {"Ba": 43.1, "Sr": 87.9, "Pd": 45.2}}, "ground_state": {"method": "r²SCAN", "program": "our DFT code", "energy_above_hull_meV_per_atom": 34, "magnetic_order": "none"}, "notes_on_the_results": {"notes": ["The remaining notes are on the crystal's structure and ground state.", "Another structure of this formula, one from Alexandria in space group Pmn2_1, lies 24 meV per atom below the crystal."]}, "run_times": {"this_property": ["Our DFT code, r²SCAN single point with Bader charges (5 atoms, 500 k-points): 14 s on 4 vCPUs (Intel Xeon)."]}}